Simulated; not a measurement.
{"formula": "CeVSbO6", "space_group": "P-31c", "property": "band gap and magnetic moments under pressure", "method": {"name": "r²SCAN+U (U = 1 eV on V), from cells of slightly less and more volume with the shape and atoms relaxed, at 0 K", "program": "dft", "known_error": "In our tests of r²SCAN on nine mostly stiff crystals without moments, the gap's dE/d ln V was on average 1.0 eV from the measured one and its dE/dP 7 meV per GPa, though a soft crystal's error per GPa can be many times that, and those tests say nothing of a magnet's slopes."}, "notes": ["The slopes leave out spin–orbit coupling, which can change them.", "The remaining notes are on the crystal's structure and ground state.", "r²SCAN leaves the 4f electron of trivalent Ce at the Fermi level, which can make an insulator a metal. A partly filled 4f shell has several states in r²SCAN, and a calculation can end in one that is up to 0.1 eV per atom above the lowest.", "In our tests on oxides, the gap in r²SCAN with a U missed measured ones by 0.5 eV on average, and was about as often too wide as too narrow.", "r²SCAN+U can choose the wrong magnetic order, or give one to a crystal that really has none."], "structure": {"cell": {"a": 5.198, "c": 9.797}, "sites": [["Ce", "2b", 0, 0, 0], ["V", "2c", "1/3", "2/3", 0.25], ["Sb", "2d", "2/3", "1/3", 0.25], ["O", "12i", 0.0017, 0.3578, 0.6397]], "relaxed_in": "r²SCAN+U (U = 1 eV on V)", "starting_structure": "a calculated one from the Alexandria database"}, "values": {"gap_slope_with_pressure_meV_per_GPa": 12.9, "gap_slope_with_log_volume_eV": -2.11, "least_direct_gap_slope_with_log_volume_eV": -1.56, "log_moment_slope_with_log_volume": 0.5, "hydrostatic_bulk_modulus_GPa": 164}, "ground_state": {"method": "r²SCAN+U", "program": "dft", "energy_above_hull_meV_per_atom": 64, "band_gap_eV": 0.2, "band_gap_with_spin_orbit_eV": 0.15, "magnetic_order": "ferromagnetic"}, "notes_on_the_results": {"notes": ["With 1% less and more volume (steps of 0.01 in ln V), and the shape and atoms relaxed, in the same magnetic order, the pressure changes by +1.67 and −1.60 GPa, which is a bulk modulus of 164 GPa. Each 1% of volume changes a by 0.22% and c by 0.56%.", "The r²SCAN+U gap changes by +22 meV when squeezed and by −21 meV when stretched, so dE/d ln V is −2.11 eV and dE/dP is 12.9 meV per GPa.", "The least direct gap changes by +16 meV when squeezed and by −15 meV when stretched, so its dE/d ln V is −1.56 eV and its dE/dP is 9.5 meV per GPa.", "The integral of the spin density's size, which is 0.25 μB per atom, changes by −0.49% when squeezed and by +0.52% when stretched, so d ln m/d ln V is 0.50. The net moment doesn't change."]}, "run_times": {"this_property": ["r²SCAN+U relaxation in a fixed cell, 5 runs (18 atoms, 196 k-points, spin-polarised): from 24 s (1 step) to 2.1 min (5 steps) on 16 vCPUs, summing to 5.2 min.", "r²SCAN+U single point with band energies, 3 runs (18 atoms, 196 k-points, bands at 76 k-points, spin-polarised): 44 to 64 s each on 16 vCPUs (Intel Xeon), summing to 2.6 min.", "Together these used 2.1 vCPU-hours."]}}